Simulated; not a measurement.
{"formula": "NdGaO3", "space_group": "Pnma", "property": "the electronic and static permittivities, Born charges and optical vibrations at Γ", "method": {"name": "the dielectric response, starting from the crystal as relaxed in PBE", "program": "our DFT code", "run_in": "PBE", "as_run": ["Our DFT code calculated the response to a field and the vibrations at Γ by perturbation theory in PBE, for the relaxed crystal."], "by_quantity": ["birefringence: PBE, of the electrons alone, at long wavelengths; in size", "refractive index: PBE, of the electrons alone, at long wavelengths"], "in_general": "Perturbation theory gives the electronic permittivity and, except in most magnets, the Born charges. Where it can't take the ground state's functional, another stands in. Harmonic vibrations give the ions' part. Against measurements, r²SCAN's electronic permittivity was typically 5% off (HSE06's 2%), at worst 31% high or 66% low, and the top frequency 3%. Across 120 crystals, r²SCAN's static permittivity was typically 4% off below 20, and 21% above. Our DFT code gives the electrons' response and force constants. A repeat uses VASP. Our own scripts take slopes where runs give only forces or Berry phases, impose symmetry and sum rules, find the modes, and apply Gonze and Lee's formulas.", "caveats": ["Our PAW files hold the 4f electrons of Nd in the core, as those of a trivalent ion, so its 4f moments and levels are left out unless a method treats that shell by name."]}, "notes": ["Our DFT code calculated the response to a field and the vibrations at Γ by perturbation theory in PBE, for the relaxed crystal."], "structure": {"cell": {"a": 5.619, "b": 7.802, "c": 5.47}, "sites": [["Nd", "4c", 0.0524, 0.25, 0.4868], ["Ga", "4a", 0, 0, 0], ["O", "4c", 0.4776, 0.25, 0.5868], ["O", "8d", 0.2067, 0.5464, 0.7082]], "relaxed_in": "PBE", "starting_structure": "a measured one from the Crystallography Open Database"}, "values": {"electronic_permittivity": 4.88, "static_permittivity": 22.6, "refractive_index": 2.209, "birefringence": 0.039, "lowest_optical_vibration_at_Γ_in_cm⁻¹": 89, "highest_vibration_at_Γ_without_the_longitudinal_shift_in_cm⁻¹": 632, "highest_vibration_at_Γ_with_the_longitudinal_shift_in_cm⁻¹": 632}, "notes_on_the_results": {"notes": ["Electronic permittivity ε∞, with the ions held: 4.89 along a, 4.79 along b and 4.96 along c, with a mean of 4.88. Well below the gap and above the vibrations, the mean gives a refractive index of 2.209, and the birefringence is 0.039.", "Born charges in e, as means over directions: Nd +4.04, Ga +3.39, O1 −2.48 (principal values −2.72, −2.71 and −2.02), O2 −2.48 (principal values −2.82, −2.39 and −2.22).", "Static permittivity, with the ions free and the cell held: 22.3 along a, 21.9 along b and 23.7 along c, with a mean of 22.6. Of the 17.8 that the ions add to the mean, 3.53 comes from the vibration at 269 cm⁻¹ (kinetic energy 51% O and 46% Ga), 2.13 from that at 245 cm⁻¹ (58% Ga and 42% O) and 1.79 from that at 230 cm⁻¹ (68% Ga and 24% O). The lowest vibration that adds 0.1 or more is at 166 cm⁻¹ (42% Nd, 40% Ga and 18% O), and adds 1.44. The polar vibrations' mean frequency, weighted by what each adds and taken over inverse squares, is 230 cm⁻¹.", "Optical vibrations at Γ, without the longitudinal shift, run from 89 to 632 cm⁻¹, and number 57. The lowest one's kinetic energy is 86% Nd, and the highest one's 100% O. With the field that a long polar wave brings, the polar vibrations reach 597 cm⁻¹ at most, so the highest frequency is still the 632 of one that isn't polar."]}, "run_times": {"this_calculation": ["Our DFT code, PBE DFPT Γ-point phonons, permittivity and Born charges with their ground state (20 atoms, 36 k-points, 144-point k-mesh for the field's response in a reduced basis): 86 s on 16 vCPUs (AMD EPYC)."]}}